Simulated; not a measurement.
{"material": "amorphous Al₄₃Zr₂₉Hf₂₈ oxide", "family": "amorphous high-κ oxides", "design": {"base": "Al", "second": "Hf", "second_percent": 28, "third": "Zr", "third_percent": 29, "fourth": null, "fourth_percent": 0, "nitrogen": 0}, "nominal_atomic_percent": {"Al": 15.44, "Hf": 10.05, "O": 64.09, "Zr": 10.41}, "method": "One cell of this glass, which learned potentials quenched from the melt and DFT then relaxed. One cell's values scatter about the glass's. Springs kept the hot anions from pairing. So fast a quench leaves more disorder than a real glass has, and the composition may really crystallise or unmix. VASP then calculated the cells in r²SCAN+rVV10 at one k-point, without spin. A cell counts as relaxed if no force is over 0.15 eV/Å. A learned potential proposes how the ions follow a strain or a field, and directions in which it slides are pinned. That can leave one cell's modulus a fifth too high. The moduli are Voigt's averages, an upper bound. Neighbours are counted within 1.32 times the cation's usual distance to its three nearest anions, and their means are over the cations. The mean bond length averages each kind of bond's median. The formation energy is from the elements' crystals and molecules, whose runs had their own cutoff and k-meshes, with no correction. The electrons' responses are plain r²SCAN's. The spectrum is of independent electrons on a finer mesh, with the empty bands raised by HSE06's shift. Tauc's line is fitted where α is 30,000 to 200,000 per cm, and no gap is given where it ends well below the cells' lowest transitions. The index is at 633 nm, from ε∞ in a finite field, with that spectrum's dispersion.", "check_against_measurements": {"summary": "Against measurements on dense films and bulk glasses of oxides and oxynitrides, this method's mean error, and its root-mean-square error in a change, were: density 1% low and 5% (45 cases); Young's modulus 18% low and 21% (29 cases); index 1% high and 3% (34 cases); dielectric constant κ 3% low and 37% (76 cases); Tauc gap 13% low and 23% (31 cases, and 1 with no value). Over amorphous materials of all sorts, they were 1% high and 2% for 50 bond lengths, and 1% high and 13% for 53 coordination numbers. No formation energy or thermal conductivity was compared.", "properties": {"density": {"bar": "met", "least_change_taken_as_resolved": "12%"}, "Young's modulus": {"bar": "missed, with an error in a change of 21% (23% among films), against a bar of 11% and 64% for predicting no change", "least_change_taken_as_resolved": "26%"}, "refractive index": {"bar": "missed, with an error in a change of 4.1% among films, against a bar of 3.5% and 19% for predicting no change", "least_change_taken_as_resolved": "7%"}, "dielectric constant κ": {"bar": "missed, with an error in a change of 37% (45% among films), against a bar of 15% and 90% for predicting no change", "least_change_taken_as_resolved": "57%"}, "Tauc gap": {"bar": "missed, with an error in a change of 23%, against a bar of 9% and 39% for predicting no change", "least_change_taken_as_resolved": "26%"}, "mean bond length": {"bar": "missed, with an error in a change of 2.7% among films, against a bar of 2% and 22% for predicting no change", "least_change_taken_as_resolved": "4%"}, "mean coordination number": {"bar": "missed, with an error in a change of 13% (15% among films), against a bar of 10% and 69% for predicting no change", "least_change_taken_as_resolved": "17%"}}}, "atoms_in_the_cell": {"Al": 16, "Hf": 10, "O": 66, "Zr": 11}, "density_g_per_cm3": 5.68, "youngs_modulus_gpa": 127.833, "mean_coordination": 5.568, "mean_bond_length_angstrom": 2.005, "formation_energy_ev_per_atom": -3.473, "static_dielectric_constant": 13.933, "refractive_index": 1.952, "tauc_gap_ev": 5.495, "bulk_modulus_gpa": 96.283, "shear_modulus_gpa": 49.985, "electronic_dielectric_constant": 3.711, "hse06_gap_between_levels_at_gamma_ev": 5.254, "failures": [], "structure_from_the_learned_potential": {"cubic_cell_side_angstrom": 10.748, "positions_angstrom": {"Al": [[8.233, 6.924, 10.673], [1.65, 4.041, 8.158], [9.284, 0.474, 6.189], [6.781, 10.37, 6.727], [6.204, 8.408, 8.859], [7.678, 10.217, 10.065], [7.584, 2.966, 6.418], [9.989, 5.674, 7.252], [1.579, 2.405, 0.309], [8.596, 2.225, 3.68], [2.138, 4.21, 5.272], [0.506, 3.66, 2.409], [7.035, 5.821, 7.617], [6.443, 0.048, 2.028], [1.685, 7.031, 6.335], [10.669, 2.996, 5.665]], "Hf": [[8.086, 4.711, 2.165], [5.029, 3.43, 0.2], [4.908, 3.796, 7.572], [8.41, 4.035, 9.711], [2.991, 0.941, 5.686], [3.644, 6.34, 10.37], [3.419, 1.264, 2.421], [0.604, 9.87, 0.613], [5.301, 3.463, 3.89], [0.495, 5.757, 10.672]], "O": [[0.544, 1.018, 0.083], [7.013, 3.798, 0.452], [9.744, 8.233, 4.16], [0.524, 4.11, 4.244], [4.742, 4.851, 9.421], [2.621, 10.513, 4.069], [4.558, 7.703, 9.052], [7.281, 6.525, 1.4], [9.21, 5.274, 0.504], [3.708, 4.885, 1.07], [10.059, 10.192, 7.428], [6.787, 7.368, 4.67], [2.135, 6.034, 4.936], [6.801, 10.081, 8.475], [10.143, 5.054, 8.932], [10.7, 6.688, 5.852], [2.988, 4.318, 6.973], [3.147, 7.988, 6.514], [3.361, 4.185, 3.96], [9.534, 3.155, 2.448], [9.452, 10.201, 9.908], [9.266, 7.387, 7.65], [5.971, 3.326, 5.795], [8.371, 5.539, 6.443], [1.212, 7.522, 7.98], [5.18, 2.408, 9.214], [9.698, 0.821, 4.471], [7.541, 0.855, 3.165], [4.298, 7.655, 3.992], [0.572, 3.785, 0.479], [6.774, 7.662, 7.329], [1.737, 7.695, 2.99], [2.063, 5.195, 9.426], [10.295, 1.798, 6.934], [1.105, 5.429, 2.168], [4.293, 7.425, 1.509], [1.693, 2.402, 5.535], [9.084, 5.839, 3.451], [1.93, 7.294, 0.045], [6.853, 0.439, 0.424], [1.626, 2.408, 8.944], [8.912, 3.113, 5.267], [2.316, 10.295, 1.466], [5.436, 5.413, 3.119], [7.205, 3.868, 7.948], [9.091, 2.221, 9.391], [7.311, 8.432, 10.242], [8.154, 9.671, 5.718], [4.753, 10.416, 2.339], [1.716, 2.352, 2.207], [9.976, 7.56, 10.502], [7.62, 1.188, 6.608], [4.999, 2.517, 2.051], [4.22, 1.73, 4.276], [4.034, 10.17, 9.485], [7.538, 5.962, 9.32], [1.212, 9.706, 9.393], [3.319, 1.996, 0.204], [5.284, 9.644, 6.204], [7.223, 3.394, 3.378], [0.473, 4.351, 6.814], [7.117, 9.174, 2.554], [2.52, 10.685, 7.394], [4.121, 1.915, 7.081], [9.983, 9.857, 1.953], [5.401, 5.697, 6.84]], "Zr": [[2.86, 8.949, 8.392], [3.172, 9.046, 2.838], [5.107, 7.629, 5.944], [3.557, 1.196, 8.948], [10.53, 1.056, 8.832], [10.3, 8.619, 8.696], [6.084, 7.411, 2.698], [8.551, 7.555, 5.673], [8.84, 9.936, 3.48], [0.192, 6.438, 3.774], [3.276, 5.92, 2.875]]}}, "structure_relaxed_by_dft": {"cubic_cell_side_angstrom": 10.773, "positions_angstrom": {"Al": [[8.254, 6.939, 10.704], [1.652, 4.054, 8.176], [9.312, 0.479, 6.202], [6.811, 10.391, 6.746], [6.223, 8.424, 8.884], [7.701, 10.242, 10.09], [7.596, 2.974, 6.432], [10.01, 5.701, 7.275], [1.581, 2.416, 0.312], [8.62, 2.226, 3.683], [2.15, 4.22, 5.282], [0.51, 3.676, 2.417], [7.049, 5.83, 7.645], [6.464, 0.033, 2.041], [1.691, 7.034, 6.359], [10.695, 3.017, 5.678]], "Hf": [[8.097, 4.726, 2.174], [5.034, 3.438, 0.202], [4.916, 3.803, 7.585], [8.424, 4.053, 9.74], [3.004, 0.953, 5.693], [3.657, 6.347, 10.395], [3.424, 1.266, 2.421], [0.601, 9.909, 0.608], [5.324, 3.469, 3.889], [0.497, 5.775, 10.69]], "O": [[0.55, 1.03, 0.073], [7.019, 3.816, 0.454], [9.776, 8.25, 4.177], [0.533, 4.119, 4.259], [4.754, 4.864, 9.443], [2.644, 10.53, 4.084], [4.571, 7.729, 9.091], [7.306, 6.548, 1.407], [9.231, 5.283, 0.511], [3.723, 4.896, 1.072], [10.066, 10.224, 7.457], [6.792, 7.38, 4.679], [2.14, 6.05, 4.946], [6.831, 10.095, 8.495], [10.159, 5.077, 8.953], [10.731, 6.694, 5.864], [2.992, 4.322, 6.985], [3.161, 7.976, 6.554], [3.387, 4.206, 3.983], [9.558, 3.175, 2.457], [9.476, 10.232, 9.936], [9.285, 7.422, 7.647], [5.982, 3.332, 5.81], [8.388, 5.55, 6.469], [1.201, 7.542, 7.992], [5.178, 2.422, 9.23], [9.717, 0.823, 4.474], [7.561, 0.85, 3.173], [4.3, 7.663, 3.998], [0.578, 3.804, 0.477], [6.782, 7.669, 7.356], [1.731, 7.719, 2.996], [2.066, 5.212, 9.44], [10.338, 1.801, 6.937], [1.114, 5.438, 2.181], [4.297, 7.427, 1.515], [1.706, 2.416, 5.55], [9.106, 5.859, 3.463], [1.937, 7.313, 0.035], [6.872, 0.427, 0.435], [1.629, 2.421, 8.96], [8.93, 3.115, 5.282], [2.309, 10.331, 1.484], [5.476, 5.416, 3.11], [7.217, 3.879, 7.97], [9.11, 2.24, 9.388], [7.342, 8.45, 10.262], [8.177, 9.686, 5.73], [4.767, 10.443, 2.344], [1.719, 2.365, 2.21], [9.991, 7.568, 10.519], [7.645, 1.191, 6.619], [5.0, 2.533, 2.054], [4.222, 1.747, 4.281], [4.023, 10.203, 9.514], [7.558, 5.975, 9.347], [1.205, 9.72, 9.417], [3.319, 2.005, 0.201], [5.311, 9.654, 6.225], [7.248, 3.392, 3.384], [0.471, 4.37, 6.836], [7.142, 9.189, 2.565], [2.532, 10.697, 7.402], [4.133, 1.917, 7.089], [10.0, 9.864, 1.948], [5.416, 5.707, 6.859]], "Zr": [[2.862, 8.965, 8.424], [3.176, 9.063, 2.834], [5.117, 7.638, 5.964], [3.554, 1.205, 8.96], [10.551, 1.066, 8.849], [10.309, 8.642, 8.717], [6.094, 7.426, 2.705], [8.566, 7.55, 5.668], [8.871, 9.954, 3.492], [0.199, 6.462, 3.788], [3.282, 5.928, 2.887]]}}, "run_times": ["melt and quench on the learned potential PET-MAD-S 1.6 (with VASP's single points, to correct its pressure), 6 runs (98 to 103 atoms): 6,760 to 7,370 s each on 4 vCPUs (AMD EPYC).", "r²SCAN+rVV10 relaxation in VASP, 6 runs (98 to 103 atoms): 265 to 993 s each on 16 vCPUs (AMD EPYC, Intel Xeon).", "r²SCAN response to a field in VASP, 4 runs (98 to 103 atoms): 1,539 to 1,881 s each on 16 vCPUs (AMD EPYC).", "r²SCAN+rVV10 force constants in VASP, 4 runs (98 to 103 atoms): 741 to 1,002 s each on 16 vCPUs (AMD EPYC).", "r²SCAN+rVV10 elastic constants in VASP, 6 runs (98 to 103 atoms): 986 to 1,410 s each on 16 vCPUs (AMD EPYC).", "HSE06 levels in VASP, 4 runs (98 to 103 atoms): 211 to 285 s each on 16 vCPUs (AMD EPYC).", "r²SCAN optical spectrum in VASP, 4 runs (98 to 103 atoms): 748 to 1,003 s each on 16 vCPUs (AMD EPYC)."]}